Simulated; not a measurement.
{"formula": "HfRuP", "space_group": "P-62m", "property": "plasma frequency and Fermi velocity", "method": {"name": "r²SCAN", "program": "The DFT code and BoltzTraP2 26.3.1", "known_error": "In our tests on 28 metals, its plasma frequencies missed the measured ones by 13% in the median and were mostly too high, most of all in the magnets Fe and FeSn, at 1.7 and 2.6 times the measured."}, "notes": ["BoltzTraP2 interpolated the bands from 351 irreducible k-points. The sums over the Fermi surface are at 300 K, without spin–orbit coupling. The plasma frequency is Drude's, unscreened. All electrons are taken to have one mean free path λ, which isn't calculated. Correlations that make electrons heavier are left out."], "caution": "The crystal's structure or ground state is in some doubt; see the notes after the results.", "values": {"plasma_frequency_eV": 2.99, "rms_fermi_velocity_1e5_m_per_s": 2.61, "resistivity_times_mean_free_path_1e-16_ohm_m2": 16.2, "lowest_plasma_frequency_eV": 1.95, "highest_plasma_frequency_eV": 4.37, "resistivity_times_mean_free_path_along_best_axis_1e-16_ohm_m2": 7.89, "resistivity_times_mean_free_path_along_worst_axis_1e-16_ohm_m2": 34.0}, "structure": {"cell": {"a": 6.396, "c": 3.781}, "sites": [["Hf", "3f", 0.4166, 0, 0], ["Ru", "3g", 0.7536, 0, 0.5], ["P", "1a", 0, 0, 0], ["P", "2d", "1/3", "2/3", 0.5]], "relaxed_in": "r²SCAN", "starting_structure": "a calculated one from the Materials Project"}, "ground_state": {"method": "r²SCAN", "program": "dft", "energy_above_hull_meV_per_atom": 14, "magnetic_order": "none"}, "notes_on_the_results": {"notes": ["The plasma frequency is 1.95 eV in the ab plane and 4.37 along c, with a root mean square of 2.99.", "The resistivity times λ is 34.0 × 10⁻¹⁶ Ω m² in the ab plane and 7.89 along c, with a harmonic mean of 16.2.", "The remaining notes are on the crystal's structure and ground state.", "The crystal lies 14 meV per atom above another structure of this formula, one built by analogy with a form of ZrRuP, in space group Pnma."]}, "run_times": {"this_property": ["r²SCAN single point with band energies, 2 runs (9 atoms, 396 k-points): 22 s (bands at 70 k-points) and 32 s (bands at 144 k-points) on 4 vCPUs (AMD EPYC).", "r²SCAN single point with band energies, 3 runs (9 atoms, 396 k-points): from 14 s (bands at 351 k-points) to 17 s (bands at 320 k-points) on 16 vCPUs (AMD EPYC), summing to 46 s.", "BoltzTraP2, band interpolation and Boltzmann transport, 3 runs (9 atoms): from 3 s (6 bands, 144 irreducible k-points) to 5 s (5 bands, 70 irreducible k-points) on 4 vCPUs (AMD EPYC), summing to 12 s.", "Together these used 17 vCPU-minutes."]}}